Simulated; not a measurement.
{"property": "formation energy and charge levels of a defect in a 2D semiconductor or insulator", "host": "monolayer SnSe₂ (1T)", "formula": "SnSe2", "defect": "an interstitial of Cu inside the layer", "symbol": "Cu_i", "series": ["Interstitials in monolayer SnSe₂, with what is put in changing", "Monolayers with Cu as an interstitial, with the host changing"], "method": "Plane-wave PAW DFT, on a free-standing monolayer that repeats only in its plane, with no symmetry and no vibrations. r²SCAN+rVV10 made 12 rough relaxations in a cell of 36 sites at one k-point, from different sites, and from the lowest neutral shapes among 120 relaxations in a learned potential. The search had no starts from the learned potential PET-MAD. In 3,051 other cases its starts gave a neutral form over 0.1 eV (4% of a typical gap) below the other first starts' in 1.0%, and such a form of another defect in 2.4%. That test covered only neutral states.", "no_result": "No interstitial was found, since from every start the neutral atom came out of the layer or displaced another. In the lowest of their ends: One Cu lies 0.11 Å beyond the sheet's outer plane of atoms, in line with a site of Sn along the normal, with 3 Se at 2.34 Å and 1 Sn at 2.48 Å. Of the host's atoms, these have drawn apart: Se–Sn from 2.71 to 3.45 Å, Se–Sn from 2.71 to 3.46 Å and Se–Sn from 2.71 to 3.47 Å.", "run_times": ["r²SCAN+rVV10 single point (36 atoms): 18 s on 4 vCPUs (AMD EPYC).", "r²SCAN+rVV10 rough relaxations of the search, up to eight in turn, in the DFT code, 2 runs (37 atoms): 1,110 to 1,114 s each on 4 vCPUs (AMD EPYC 9755).", "relaxations with a learned potential, and not DFT (37 atoms): 3 s on one shared H100."]}